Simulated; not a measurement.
{"formula": "Zr4Ti", "space_group": "Ibam", "property": "plasma frequency and Fermi velocity", "method": {"name": "r²SCAN", "program": "The DFT code and BoltzTraP2 26.3.1", "known_error": "In our tests on 28 metals, its plasma frequencies missed the measured ones by 13% in the median and were mostly too high, most of all in the magnets Fe and FeSn, at 1.7 and 2.6 times the measured."}, "notes": ["BoltzTraP2 interpolated the bands from 1129 irreducible k-points. The sums over the Fermi surface are at 300 K, without spin–orbit coupling. The plasma frequency is Drude's, unscreened. All electrons are taken to have one mean free path λ, which isn't calculated. Correlations that make electrons heavier are left out."], "values": {"plasma_frequency_eV": 2.41, "rms_fermi_velocity_1e5_m_per_s": 2.25, "resistivity_times_mean_free_path_1e-16_ohm_m2": 20.5, "lowest_plasma_frequency_eV": 2.35, "highest_plasma_frequency_eV": 2.49, "resistivity_times_mean_free_path_along_best_axis_1e-16_ohm_m2": 18.7, "resistivity_times_mean_free_path_along_worst_axis_1e-16_ohm_m2": 22.0}, "structure": {"cell": {"a": 5.671, "b": 13.746, "c": 5.682}, "sites": [["Zr", "8j", 0.118, 0.4049, 0], ["Zr", "8j", 0.1306, 0.1848, 0], ["Ti", "4a", 0, 0, 0.25]], "relaxed_in": "r²SCAN", "starting_structure": "a calculated one from the Alexandria database"}, "ground_state": {"method": "r²SCAN", "program": "dft", "energy_above_hull_meV_per_atom": 78, "magnetic_order": "none"}, "notes_on_the_results": {"notes": ["The plasma frequency is 2.49 eV along a, 2.37 along c and 2.35 along b, with a root mean square of 2.41. On their own k-mesh, these sums have 0.97 states per eV and atom at the Fermi level.", "The resistivity times λ is 18.7 × 10⁻¹⁶ Ω m² along a, 21.1 along b and 22.0 along c, with a harmonic mean of 20.5."]}, "run_times": {"this_property": ["r²SCAN single point with band energies, 7 runs (10 atoms, 200 k-points): from 10 s (bands at 65 k-points) to 35 s (bands at 1,129 k-points) on 16 vCPUs (AMD EPYC), summing to 2.3 min.", "BoltzTraP2, band interpolation and Boltzmann transport, 4 runs (10 atoms): from 3 s (9 bands, 65 irreducible k-points) to 9 s (10 bands, 1,129 irreducible k-points) on 4 vCPUs (AMD EPYC), summing to 20 s.", "Together these used 38 vCPU-minutes."]}}